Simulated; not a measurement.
{"formula": "YFe2CP", "space_group": "Cmcm", "property": "relaxed structure and formation energy", "method": {"name": "r²SCAN", "program": "dft", "known_error": "On magnetic metals in our tests, it missed measured formation enthalpies by 0.08 eV per atom and volumes by 2% on average. Its competing phases and elements may have used any of our builds. Put on one zero, their energies agreed within 0.13 meV per atom in nine of ten, but about one magnetic run in fifty ended in another state."}, "notes": ["A learned potential took the relaxation's first steps, and DFT finished it. No distortion of lower symmetry was looked for, except any that an order of spins or orbitals brings, so the crystal may be unstable against one.", "The hull is built from a list of measured and predicted phases of these elements, in the same method. Most of those were relaxed by a learned potential and then loosely by DFT, which in a few left the potential's cell as it was.", "In our tests the cohesive energies of 22 transition metals missed by 0.4 eV per atom on average, and a compound carries its elements' errors in proportion.", "The states at the Fermi level are averaged over about 0.1 eV.", "Our list of phases has no other structure of this formula, so none was compared.", "r²SCAN puts the magnetic metals Cr, Fe and Co too low in energy beside many of their compounds, so one that has been made can seem unstable, most of all where that element is among its competing phases. In our tests, the formation energies of CoSb, Co₂P, Zr₂Co, HfCo₂, FeGe, FeSi and Cr₃Si lay about 0.1 to 0.2 eV per atom above measured ones, but those of Pt's alloys with Cr or Fe (CrPt₃, FePt, FePt₃ and Fe₃Pt) lay about as far below.", "r²SCAN can give a metal moments that are too large, or that the real one lacks, and can choose the wrong order."], "values": {"formation_energy_eV_per_atom": -0.634, "energy_above_hull_meV_per_atom": 115, "cohesive_energy_eV_per_atom": 5.52, "band_gap_eV": 0.0, "states_at_fermi_level_per_eV_per_atom": 0.22, "unenhanced_sommerfeld_coefficient_mJ_per_K2_per_mol_of_atoms": 0.52, "density_g_per_cm3": 6.09, "volume_Å3_per_atom": 13.29, "magnetic_order": "antiferromagnetic", "kind_of_order_is_decided_in_this_method": true, "net_moment_μB_per_formula_unit": 0.0, "dimensions_of_bonding": 3, "is_polar": false, "nearest_neighbours_Å": {"Fe–C": 1.83, "Fe–P": 2.36, "Y–C": 2.53}, "neighbours": {"Y": "4 C at 2.53 Å, 3 P (1 at 2.94 and 2 at 3.00 Å), 10 Fe (4 at 3.08, 4 at 3.16 and 2 at 3.41 Å) and 4 Y (2 at 3.57 and 2 at 3.58 Å)", "Fe": "1 C at 1.83 Å, 3 P at 2.36 Å, 3 Fe (2 at 2.63 and 1 at 2.71 Å) and 4 Y (2 at 3.08 and 2 at 3.16 Å) [FeCP₃ tetrahedron, angles 99 to 115°]", "C": "2 Fe at 1.83 Å (180° apart) and 4 Y at 2.53 Å", "P": "6 Fe at 2.36 Å and 3 Y (1 at 2.94 and 2 at 3.00 Å)"}, "lowest_mixture_of_other_formulas": [{"formula": "YP", "space_group": "Fm-3m", "share_of_atoms": 0.4, "formation_energy_eV_per_atom": -1.872, "structure_is_from": "the Materials Project"}, {"formula": "Fe", "share_of_atoms": 0.4}, {"formula": "C", "share_of_atoms": 0.2}], "energy_above_that_mixture_meV_per_atom": 115}, "structure": {"cell": {"a": 3.582, "b": 10.696, "c": 6.936}, "sites": [["Y", "4c", 0, 0.4595, 0.25], ["Fe", "8f", 0, 0.1671, 0.0547], ["C", "4a", 0, 0, 0], ["P", "4c", 0, 0.7349, 0.25]], "relaxed_in": "r²SCAN", "before_relaxation": {"source": "a calculated one from the Alexandria database", "space_group": "Cmcm", "cell": {"a": 3.667, "b": 10.355, "c": 6.684}, "sites": [["Y", "4c", 0, 0.4519, 0.25], ["Fe", "8f", 0, 0.1674, 0.0571], ["C", "4a", 0, 0, 0], ["P", "4c", 0, 0.73, 0.25]]}}, "notes_on_the_results": {"notes": ["Through its 4 C and 3 P, Y shares faces with 2 Y, edges with 2 Y and 10 Fe, and corners with 8 Y and 6 Fe. Through its 1 C and 3 P, Fe shares edges with 5 Y and 3 Fe, and corners with 3 Y and 10 Fe (Fe–P/C–Fe 99 to 180°).", "The formation energy is relative to hcp Y (ferromagnetic in r²SCAN, unlike the real metal; the moments lower that metal by about 40 meV per Y atom), ferromagnetic bcc Fe, graphite and black P (measured enthalpies usually start from red P or else from white P, which lies higher).", "It has no gap, as the valence and conduction bands overlap, by at least 0.27 eV."]}, "run_times": {"relaxation_and_ground_state": ["The learned potential PET-OMat, first guess at the structure, which DFT may not use (10 atoms): 10 s on 4 vCPUs (AMD EPYC).", "r²SCAN single point, 15 runs (10 atoms): from 7 s (288 k-points, light settings) to 32 s (300 k-points, spin-polarised, light settings) on 4 vCPUs (AMD EPYC), summing to 5.1 min.", "r²SCAN single point, 18 runs (spin-polarised): from 6 s (10 atoms, 240 k-points, light settings) to 35 s (20 atoms, 336 k-points) on 16 vCPUs (AMD EPYC), summing to 5.0 min.", "r²SCAN relaxation, 7 runs: from 10 s (10 atoms, 288 k-points, 4 steps) to 48 s (20 atoms, 162 k-points, spin-polarised, 8 steps) on 16 vCPUs (AMD EPYC), summing to 3.5 min.", "r²SCAN single point with band energies, 3 runs (20 atoms, 336 k-points, spin-polarised): from 44 s (bands at 44 k-points) to 75 s (bands at 170 k-points) on 16 vCPUs (AMD EPYC), summing to 2.8 min.", "Together these used 3.4 vCPU-hours."]}}